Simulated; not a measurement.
{"formula": "Y4IrAl12", "space_group": "Im-3m", "property": "electric field gradients and quadrupole couplings", "method": {"name": "r²SCAN", "program": "dft", "known_error": "In our tests on 74 crystals, 83 quadrupole couplings of various elements lay typically 10% from the measured ones, and within 25% four times in five, though small ones can be far off."}, "notes": ["The gradients are for atoms at rest. Vzz is the tensor's principal value of largest size. A coupling is the size of eQVzz/h, for the isotope's tabulated quadrupole moment Q (Stone, IAEA, INDC(NDS)-0833, 2021). A site's number counts its element's sites in the structure's order.", "Spin–orbit coupling is left out, which can move the gradients at and beside Ir. In our tests it moved some heavy elements' by next to nothing, and Bi's in Bi₂Se₃ by over half."], "caution": "Some of these results are doubtful; see the notes after them.", "structure": {"cell": {"a": 8.608}, "sites": [["Y", "8c", 0.25, 0.25, 0.25], ["Ir", "2a", 0, 0, 0], ["Al", "12d", 0.25, 0, 0.5], ["Al", "12e", 0.2876, 0, 0]], "relaxed_in": "r²SCAN", "starting_structure": "a calculated one from the Alexandria database"}, "values": {"sites": {"Y": {"Vzz_1e21_V_per_m2": 4.02, "asymmetry": 0.0}, "Ir": {"Vzz_1e21_V_per_m2": 0.0}, "Al1": {"Vzz_1e21_V_per_m2": 1.9, "asymmetry": 0.0, "Vzz_axis": "along ⟨100⟩", "isotope": "27Al", "quadrupole_coupling_size_MHz": 6.74, "highest_NQR_line_MHz": 2.02}, "Al2": {"Vzz_1e21_V_per_m2": -1.34, "asymmetry": 0.0, "Vzz_axis": "along ⟨100⟩ (towards a neighbouring Ir)", "isotope": "27Al", "quadrupole_coupling_size_MHz": 4.75, "highest_NQR_line_MHz": 1.43}}}, "ground_state": {"method": "r²SCAN", "program": "dft", "energy_above_hull_meV_per_atom": 32, "magnetic_order": "none"}, "notes_on_the_results": {"notes": ["By Löwdin's projections, Al1's p orbital along the axis of Vzz holds 0.64 electrons, and the two across it 0.78 each on average; Al2's p orbital along the axis of Vzz holds 0.74 electrons, and the two across it 0.71 each on average. These counts move charge from anions to cations, so they compare only between sites with like neighbours, and to about 0.03 electron. In our tests an imbalance of under 0.2 electron followed the gradient poorly.", "At Y, a coarser mesh of k-points may change the gradient by up to a quarter, or by 0.04 × 10²¹ V/m² where it is small."]}, "run_times": {"this_property": ["r²SCAN single point with electric field gradients (17 atoms, 9×9×9 k-mesh): 6 s on 16 vCPUs (AMD EPYC).", "r²SCAN single point with electric field gradients (17 atoms, 7×7×7 k-mesh): 11 s on 4 vCPUs (AMD EPYC).", "r²SCAN single point (17 atoms, 7×7×7 k-mesh): 14 s on 4 vCPUs (AMD EPYC).", "Together these used 3.3 vCPU-minutes."]}}